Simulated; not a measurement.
{"formula": "KLuMo2O8", "space_group": "Pbcn", "property": "Bader charges", "method": {"name": "r²SCAN, with Bader's analysis of the density", "program": "our DFT code", "known_error": "In our tests on over 100 crystals, our DFT code's and VASP's mean charges of an element differed by 0.01 e in the median, and by about 0.3 e at most, in perchlorates, where our DFT code's match a calculation with all the electrons."}, "notes": ["Sites are numbered by element in the order of the structure's list, and are given only where an element's atoms differ by 0.05 e or more.", "A Bader charge is not an oxidation state: in a salt it's usually smaller, and in an alloy it also counts how the atoms share the space.", "Our own script averages the atoms' charges, and gives any maximum of the density on a bond between two like atoms of a non-metal or metalloid to those atoms.", "The remaining notes are on the crystal's structure and ground state.", "In a wide-gap oxide of Ti, V, Nb, Ta, Mo or W, the gap in r²SCAN is typically 0 to 15% below the measured edge of absorption, by our tests."], "values": {"mean_charges_e": {"K": 0.9, "Lu": 2.3, "Mo": 2.75, "O": -1.09}, "charges_of_unlike_sites_e": {"O1": -0.96, "O2": -1.07, "O3": -1.12, "O4": -1.2}, "mean_basin_volumes_Å3": {"K": 20.6, "Lu": 11.4, "Mo": 9.9, "O": 15.6}}, "structure": {"cell": {"a": 5.021, "b": 18.564, "c": 7.834}, "sites": [["K", "4c", 0, 0.2247, 0.25], ["Lu", "4c", 0, 0.9965, 0.25], ["Mo", "8d", 0.0216, 0.4007, 0.5088], ["O", "8d", 0.1038, 0.3144, 0.9855], ["O", "8d", 0.2361, 0.4046, 0.3301], ["O", "8d", 0.2431, 0.4083, 0.6865], ["O", "8d", 0.2467, 0.0337, 0.5034]], "relaxed_in": "r²SCAN", "starting_structure": "a measured one from the Crystallography Open Database"}, "ground_state": {"method": "r²SCAN", "program": "our DFT code", "energy_above_hull_meV_per_atom": 0, "magnetic_order": "none"}, "notes_on_the_results": {"notes": ["The basins leave out 3% of the cell, where the density is under 0.001 electrons per bohr³."]}, "run_times": {"this_property": ["Our DFT code, r²SCAN single point with Bader charges (48 atoms, 48 k-points): 87 s on 16 vCPUs (Intel Xeon)."]}}